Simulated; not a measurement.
{"film": "amorphous InGaZnO₄ of low density (5.53 g/cm³)", "defect": "one H in an oxygen vacancy", "series": "Single H atoms in oxygen vacancies in amorphous InGaZnO₄ of low density (5.53 g/cm³), from site to site", "method": "Plane-wave PAW DFT in our DFT code, at the one k-point (¼, ¼, ¼) and at the film's own fixed lattice. r²SCAN found the structures, with the middle of a smooth cutoff at 330 eV in the searches and then at 540 eV. HSE06, DD-PBE0 and HISS are single points at those structures, at 510 eV. DD-PBE0 has 1/ε∞ = 0.292 of exact exchange, by the film's calculated ε∞, and HISS is a double range-separated hybrid. An even number of electrons was relaxed without spin, and then tested for a lower magnetic state in r²SCAN, but in the hybrids only at saddles with a narrow gap. \"HSE06, relaxed\" is no single point, but has each structure converged again in HSE06. At each charge DFT relaxed starting structures about the site, and for a full shell that stayed there a learned potential proposed more. The lowest form at the site was taken, which needn't be the lowest in the cell. Where hops were searched, it then settled, step by step, into any lower minimum that it reaches with its electrons kept, either over less than 0.2 eV or, if that minimum is no hop away, by a way no higher than its lowest hop. Values are for the settled form unless they say otherwise. Only forms with the H on metal were searched, and a hydroxyl beside trapped electrons may lie lower. Further electrons count as the defect's if a metal within 4.2 Å of the H has a good share of them, so their trap may be a new bond beside it. Some starts at −1 moved metals or an O by 1 to 3 Å to make room for one, and how fast such a form arises is unknown. The learned potential followed up only the first round of those starts, and only where that gave a new or lower form. A formation energy has the Fermi level at the conduction edge, counts O from ½O₂ and H from ½H₂ at rest, and has Kumagai and Oba's correction for a charge's images. A level (q/q′) is the Fermi level at which those charges tie. Levels are counted from the same method's conduction edge in the perfect cell, with its atoms at rest, so a negative one is in the gap and a positive one in the band. That edge is at Γ, from a 2×2×2 mesh. Electrons that spread over more than a quarter of the atoms are the band's, and give no value. Atoms' shares and charges, lengths and harmonic wavenumbers are r²SCAN's. A free energy adds the ideal gas and three modes for each atom that comes or goes, and no other change in the film's vibrations or edges. To see whether the glass itself had relaxed, each full shell's form was undone, with any missing O put back in the best of up to 25 holes. A form one hop away wasn't, and may include such a gain. It's the end of one of the lowest few hops, and others may end lower. In, Ga and Zn count as bonded to O within 2.65, 2.35 and 2.5 Å, and to H within 2.45, 2.2 and 2.25. A bond to O is broken or made if it passes that by 0.15 Å on both sides. Coordinates are in Å from the O, the vacant site, the H or the middle of two H.", "film's_making": "The film is modelled by 8 cubic, periodic and stoichiometric cells of 168 atoms, with no surface and no hydrogen of their own. A learned potential cooled each from a melt, at 10 K/ps from 1,900 to 700 K, in a swollen box that it then released, which left it less dense, with wider voids. r²SCAN relaxed the cells to zero pressure, though a cube keeps a shear stress of about 1 GPa, and aged them: it put a vacancy (neutral, and +2) or a proton at each O, or a hydride beside each metal atom, relaxed, undid that and relaxed again, and kept any form that was over 0.04 eV lower with no O–O or metal–metal bond. A wider search can still find lower ones. A sputtered or ALD film isn't made so, and its structure may differ.", "known_errors": "At 34 sites r²SCAN's search was repeated with twice the effort and another seed. Of their 60 forms, 49 kept their energy within 0.05 eV. Seven came out lower, by up to 0.4 eV (about 30% of r²SCAN's gap), and four higher, by up to 0.75. Forms in five compositions were relaxed again in cells eight times as large, in r²SCAN at the lower cutoff and with no new search. Some bare vacancies then gave their electrons to the band, and fell by 0.4 to 1.5 eV (30% of r²SCAN's gap or more), so the small cell can hold forms that a film wouldn't. They were all three neutral ones whose filled level lay within 0.3 eV of the conduction edge, three of 13 from there to 0.7, and seven of nine at +1 within 0.6, but none of 13 deeper forms. With electrons kept at the defect, 39 levels moved by 0.05 eV (root mean square; 4% of that gap), and 81 formation energies by 0.06, but 20 others, in which more than five atoms move over 0.5 Å, by 0.18 (15%). At the same structures, 16 r²SCAN levels differed in VASP by 0.04 eV, and 40 formation energies by 0.07 (root mean squares; 3 and 5% of the gap). From each method's conduction edge, 29 levels lay on average 0.57 eV higher in r²SCAN than in the RPA with G₀W₀'s edge, and 0.40 higher in HSE06 (19 and 14% of G₀W₀'s gap). DD-PBE0's and HISS's differed from the RPA's by 2 and 5% of it (root mean squares), though their gaps are 17% wider. Those tests were made before starts that rearrange the film were added at −1. With about twice the starts, that form's energy then stayed within 0.05 eV at 11 of 16 sites, fell at two, by up to 0.7 eV (about half of r²SCAN's gap), and rose at three, by up to 0.5. In cells eight times as large, 20 forms with two electrons trapped beside one H were relaxed again too. Five of the nine whose filled level lay over r²SCAN's conduction edge or within 0.3 eV of it gave them to the band, but none of 11 deeper ones. With their electrons kept, their levels moved by 0.05 eV (root mean square; 3% of r²SCAN's gap). ", "lab_check": "We found no measured thermodynamic level or formation energy of this defect in an amorphous film, so those and their trends with composition are unchecked. In crystalline ZnO, r²SCAN makes H on an O site a shallow donor, as is observed. Five of hydrogen's harmonic wavenumbers in crystalline ZnO and In₂O₃ were 5.3% from measured ones in r²SCAN (root mean square, with the stretches' anharmonicity taken out), which just misses our bar of 5%. This defect's two were 8% low and 5% high. HSE06's gap of amorphous InGaZnO₄ is 21% under measured ones, and DD-PBE0's and HISS's are 8 to 9% over.", "cell": {"atoms": "In24 Ga24 Zn24 O96", "side_Å": 13.13, "film's_density_g/cm³": 5.53}, "site": "cell 3, site 116 (GaZn2), an O that was chosen at random, apart from its cell's others", "that_O_in_the_perfect_film": {"its_metals_(and_how_many_O_each_has)": "Ga at 1.85 Å (4 O), Zn at 1.87 Å (3 O), Zn at 1.97 Å (4 O)", "Bader_charge_e": -1.27, "electron's_potential_energy_over_the_mean_at_O_eV": 0.5, "atoms_within_3.5_Å_xyz": "O 0.00 0.00 0.00; Ga 0.25 0.26 1.81; Zn 0.97 1.27 -0.96; Zn 0.36 -1.77 -0.77; O 2.19 -1.11 -1.20; O -1.39 0.87 2.40; O 0.67 -1.31 2.63; O 1.57 1.43 2.34; O 0.98 3.03 -0.27; O -0.23 -3.24 0.29; Zn -0.53 -2.66 2.04"}, "cell's_gap_eV": {"r²SCAN": 1.5, "HSE06": 2.61, "DD-PBE0": 3.72, "HISS": 3.56, "HSE06, relaxed": 2.78}, "calculated_static_permittivity_in_the_correction": 11.0, "charges": [{"charge": "+1", "starting_structures": "25", "hydrogen_is": "H on metal", "hydrogen": [{"nearest_O_Å": 2.483, "its_metals": "Ga at 1.63 Å (3 O), Zn at 1.76 Å (4 O)", "Bader_charge_e": -0.45}], "from_the_chosen_site_Å": 0.81, "film's_change": {"furthest_move": "Zn by 0.89 Å", "move_over_0.5_Å": "3 Zn and 1 O", "bonds_broken": "1 Zn–O", "bonds_made": "4 Zn–O"}, "atoms_within_3.5_Å_xyz": "H 0.00 0.00 0.00; Ga -0.15 0.04 1.63; Zn 1.03 0.88 -1.12; O 1.53 -1.23 -1.52; O -1.92 0.51 1.84; O 0.40 2.62 -0.62; O 0.07 -1.63 2.30; O 1.20 0.97 2.43; Zn 0.11 -2.57 -1.38; O 2.96 -0.84 1.17; O 2.99 1.57 -0.32; Ga 2.82 1.13 1.53; Ga 3.04 -1.65 -0.47", "H's_wavenumbers_cm⁻¹": [1720, 871, 662], "formation_energy_eV": {"r²SCAN": 2.41, "HSE06": 2.55, "DD-PBE0": 3.02, "HISS": 3.13, "HSE06, relaxed": 2.59}, "of_which_the_images'_correction_in_r²SCAN_eV": 0.11, "to_add_for_a_free_energy_eV": {"for its H, against 0.05 bar of H₂": {"100 °C": 0.32}, "note": "Those two gases can't be in equilibrium together. In H₂, water sets a far lower potential for O, which wasn't calculated."}}, {"charge": "0", "starting_structures": "10, of which 8 gave electrons to the conduction band", "hydrogen_is": "H on metal", "hydrogen": [{"nearest_O_Å": 2.583, "its_metals": "Zn at 1.61 Å (3 O), Zn at 1.94 Å (4 O)", "Bader_charge_e": -0.41}], "trapped_electrons": {"of_the_highest_filled_level": "Ga with 3 O has 24% (and gains 0.46 e), Zn with 3 O has 21% (and gains 0.24 e)", "closest_of_those_metals": "Ga–Zn at 2.86 Å, against 3.03 in the perfect film"}, "from_the_chosen_site_Å": 0.84, "film's_change": {"furthest_move": "O by 2.75 Å", "move_over_0.5_Å": "2 O, 1 Ga and 2 Zn", "bonds_broken": "2 Zn–O", "bonds_made": "1 In–O, 1 Ga–O and 3 Zn–O"}, "trapped_electrons'_Kohn–Sham_level_eV": {"r²SCAN": -0.74, "HSE06": -1.38, "DD-PBE0": -2.4, "HISS": -2.02, "HSE06, relaxed": -1.31}, "formation_energy_eV": {"r²SCAN": 4.57, "HSE06": 4.64, "DD-PBE0": 4.72, "HISS": 5.11, "HSE06, relaxed": 4.66}}, {"charge": "−1", "starting_structures": "100, of which 55 gave electrons to the conduction band, 2 went to another place or bonding, 3 trapped their charge elsewhere in the film and 3 were passed over, as undoing such a form left the glass itself lower", "hydrogen_is": "H on metal", "hydrogen": [{"nearest_O_Å": 2.599, "its_metals": "Zn at 1.60 Å (3 O), Zn at 1.98 Å (4 O)", "Bader_charge_e": -0.41}], "trapped_electrons": {"of_the_highest_filled_level": "Ga with 3 O has 22% (and gains 0.72 e), Zn with 3 O has 22% (and gains 0.45 e)", "closest_of_those_metals": "Ga–Zn at 2.46 Å, against 3.03 in the perfect film"}, "from_the_chosen_site_Å": 0.9, "film's_change": {"furthest_move": "O by 2.77 Å", "move_over_0.5_Å": "2 O, 1 Ga and 3 Zn", "bonds_broken": "2 Zn–O", "bonds_made": "1 In–O, 1 Ga–O and 3 Zn–O"}, "atoms_within_3.5_Å_xyz": "H 0.00 0.00 0.00; Zn 1.04 1.20 -0.16; Zn 0.78 -1.82 -0.09; O 2.46 -0.79 -0.30; O 0.04 -2.21 -1.99; O 2.00 1.59 -1.87; O 0.05 -2.96 1.24; O 1.27 2.90 0.66; O -0.99 0.92 3.14", "H's_wavenumbers_cm⁻¹": [1558, 796, 516], "trapped_electrons'_Kohn–Sham_level_eV": {"r²SCAN": -0.42, "HSE06": -1.03, "DD-PBE0": -1.99, "HISS": -1.54, "HSE06, relaxed": -1.08}, "formation_energy_eV": {"r²SCAN": 4.41, "HSE06": 4.24, "DD-PBE0": 3.89, "HISS": 4.43, "HSE06, relaxed": 4.22}, "of_which_the_images'_correction_in_r²SCAN_eV": 0.13, "to_add_for_a_free_energy_eV": {"note": "Those two gases can't be in equilibrium together. In H₂, water sets a far lower potential for O, which wasn't calculated."}}], "level_(+1/−1)_from_the_conduction_edge_eV": {"r²SCAN": 1.0, "HSE06": 0.85, "DD-PBE0": 0.43, "HISS": 0.65, "HSE06, relaxed": 0.81}, "stable_charge_at_the_conduction_edge,_before_any_hop": {"r²SCAN": "+1", "HSE06": "+1", "DD-PBE0": "+1", "HISS": "+1", "HSE06, relaxed": "+1"}, "those_methods_agree_on_it": true, "formation_energy_of_this_site's_vacancy_with_no_H,_before_any_settling_elsewhere,_by_charge_eV": {"+2": {"r²SCAN": 2.59, "HSE06": 2.94, "DD-PBE0": 3.94, "HISS": 4.1, "HSE06, relaxed": 3.0}, "0": {"r²SCAN": 3.43, "HSE06": 3.4, "DD-PBE0": 3.5, "HISS": 3.88, "HSE06, relaxed": 3.41}}, "energy_of_filling_it_from_H₂,_for_each_H,_with_electrons_at_the_conduction_edge_eV": {"from charge 0 to +1": {"r²SCAN": -1.02, "HSE06": -0.86, "DD-PBE0": -0.48, "HISS": -0.75, "HSE06, relaxed": -0.82}, "from charge +2 to +1": {"r²SCAN": -0.18, "HSE06": -0.39, "DD-PBE0": -0.92, "HISS": -0.97, "HSE06, relaxed": -0.41}}, "notes": ["At charge +1, the film doesn't go back once the defect is undone, but in r²SCAN stays 0.06 eV over where it began.", "At charge −1, the film doesn't go back once the defect is undone, but in r²SCAN stays 0.17 eV over where it began.", "HSE06's relaxation of the perfect film moved an atom by 0.6 Å, so its formation energies may include a change of the film's own."], "note_on_the_runs": "A run of rough relaxations has up to four, with the time of all and the steps of the longest.", "run_times": ["rough r²SCAN relaxations of a search, in our DFT code, 18 runs (168 atoms): 63 to 591 s each on 8 vCPUs (AMD EPYC, Intel Xeon).", "relaxations with a learned potential, and not DFT, 2 runs (168 atoms): 4 to 7 s each on one shared H100.", "rough r²SCAN relaxations of a search, in our DFT code, 66 runs (168 atoms): 92 to 3,311 s each on 4 vCPUs (AMD EPYC, AMD EPYC 9755, Intel Xeon).", "r²SCAN relaxation and single point, in our DFT code, 7 runs (168 atoms): 216 to 1,040 s each on 8 vCPUs (AMD EPYC, AMD EPYC 9755, Intel Xeon).", "single points in HSE06, DD-PBE0, HISS, with the search for lower states, in our DFT code, 3 runs (168 atoms): 55 to 195 s each on one H100.", "HSE06 relaxation and single point, in our DFT code, 3 runs (168 atoms): 35 to 64 s each on one H100.", "single points in HSE06, DD-PBE0, HISS, with the search for lower states, in our DFT code, 2 runs (168 atoms): 53 to 55 s each on one H200.", "HSE06 relaxation and single point, in our DFT code, 2 runs (168 atoms): 23 to 26 s each on one H200.", "r²SCAN force constants by finite differences, in our DFT code, 3 runs (168 atoms): 224 to 348 s each on 8 vCPUs (AMD EPYC, AMD EPYC 9755).", "the molecule O₂ in each method, in our DFT code (2 atoms): 229 s on 8 vCPUs (AMD EPYC).", "the molecule H₂ in each method, in our DFT code (2 atoms): 53 s on one H200.", "single points in r²SCAN, HSE06, DD-PBE0, HISS, with the search for lower states, in our DFT code (168 atoms): 135 s on one H200.", "single points in HSE06, with the search for lower states, in our DFT code (168 atoms): 38 s on one H200."]}